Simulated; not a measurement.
{"series": "Competing phases: rutile TiO₂ with n times 2 Lu for Ti and 1 O vacancy, in the lowest arrangement found, stress-free", "what_changes": "the share", "about": "These values are gathered from the members' own records, and the series may have further members that aren't given here. A pair of members is compared in the methods that have both. The methods disagree on it if two put it in opposite orders, each by more than any stated margin, and it's otherwise too close to tell if one is within that margin. Signs are counted likewise. A percentage is null where the mean size is within the margin. Agreement between methods doesn't show that they're right.", "quantities": [{"quantity": "the anatase phase's energy over the rutile one's, in meV per formula unit"}, {"quantity": "the brookite phase's energy over the rutile one's, in meV per formula unit"}, {"quantity": "the α-PbO₂-type phase's energy over the rutile one's, in meV per formula unit", "methods_and_checks": [{"for": ["n = 0"], "about": "DFT in VASP at 0 K, in small ordered cells, from structures that the learned potential PET-MAD proposed. Each functional has its own relaxations, but for HSE06, which is on the r²SCAN+rVV10 structures. Of the checks against measurements that bear on such cells, r²SCAN+rVV10 passed none and missed 1, as the members' records say. Every method here puts undoped anatase, brookite and α-PbO₂-type TiO₂ below rutile, though all three are measured to lie above it."}, {"for": ["n = 1 in 16 formula units, Ti₁₄Lu₂O₃₁", "n = 1 in 12 formula units, Ti₁₀Lu₂O₂₃", "n = 1 in 8 formula units, Ti₆Lu₂O₁₅"], "about": "DFT in VASP at 0 K, in small ordered cells, from structures that the learned potential PET-MAD proposed. Each functional has its own relaxations, but for HSE06, which is on the r²SCAN+rVV10 structures. Of the checks against measurements that bear on such cells, r²SCAN+rVV10 passed none and missed 1, as the members' records say. A doped cell is one arrangement in one shape of cell, either of which can decide the sign of a change. Every method here puts undoped anatase, brookite and α-PbO₂-type TiO₂ below rutile, though all three are measured to lie above it."}], "members": [{"member": "n = 0", "HSE06": -6.2}, {"member": "n = 1 in 16 formula units, Ti₁₄Lu₂O₃₁", "note": "As the cell repeats, its added Lu atoms form endless rows of sites under 4.7 Å apart. The α-PbO₂-type cell is partly rebuilt, since its framework has 2 bonds that the ideal phase lacks.", "HSE06": -6.4}, {"member": "n = 1 in 12 formula units, Ti₁₀Lu₂O₂₃", "note": "As the cell repeats, its added Lu atoms form endless sheets of sites under 4.7 Å apart. The α-PbO₂-type cell is partly rebuilt, since its framework has 2 bonds that the ideal phase lacks.", "HSE06": -37.0}, {"member": "n = 1 in 8 formula units, Ti₆Lu₂O₁₅", "note": "As the cell repeats, its added Lu atoms form endless sheets of sites under 4.7 Å apart. The α-PbO₂-type cell ends in another form in r²SCAN+rVV10 than in PBEsol and the LDA, so their values are for different structures, in which some distances differ by about 1.4 Å or more, even at one volume. From some starts the learned potential relaxed the α-PbO₂-type cell into another structure, which it put about 98 meV per formula unit lower, so that cell is probably only metastable. The α-PbO₂-type cell may be better seen as another phase, since in PBEsol and the LDA 1 of its Ti's octahedra has twisted into a trigonal prism. The α-PbO₂-type cell is partly rebuilt, since in r²SCAN+rVV10 its framework has 4 bonds that the ideal phase lacks. The α-PbO₂-type cell is partly rebuilt, since in PBEsol and the LDA its framework has 7 bonds that the ideal phase lacks. The α-PbO₂-type cell is at the edge of what counts as that phase, since in PBEsol and the LDA its bonds or its shape have changed by more than the search itself allowed. The functionals end in different forms of the α-PbO₂-type cell, whose framework's bonds number 49 in r²SCAN+rVV10, 51 in PBEsol and 52 in the LDA. ", "HSE06": -17.3}], "agreement": {"margin": 1.5, "all methods": {"on_each_member's_sign": {"agree": 4, "disagree": 0}, "on_each_pair's_order": {"agree": 4, "disagree": 2}}}}]}